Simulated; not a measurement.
{"material": "Pm-3m LuMg(100) on P-3m1 Ta₂C(0001)", "family": "joints between two conductors", "design": {"substrate": "Ta2C", "film": "LuMg", "fit": 1}, "method": "One abrupt interface between two stoichiometric slabs in vacuum, at 0 K, with the film strained to the substrate. Each crystal was relaxed beforehand in r²SCAN+rVV10 in VASP. The learned potential PET-MAD ranked its faces and endings, and with D3 chose the arrangement, and but for a ferromagnet set the film's thinning and inner displacements and each slab's far face, which DFT holds as they are. r²SCAN+rVV10 in our DFT code (PAW, 480 eV, dipole correction) relaxed up to 6 Å on each side of the interface, and the same atoms of each slab alone, for up to three pairs of endings. The values are those of the pair with the highest work of separation less what its two cuts cost in the potential.", "check_against_measurements": {"summary": "The works were compared with published values for 30 pairs. The 6 pairs of solid elements, whose values rest on estimated surface energies, were 0.27 J/m² off (root mean square), but the 24 of a metal on a carbide, nitride or boride, mostly measured as liquid drops and then raised by 28% (the median by which the solid metals' calculated surface energies exceed their liquids' measured surface tensions), were 1.3 J/m² too high on average, and their differences hardly beat predicting none (1.15 against 1.26 J/m²). The work functions of 41 faces, nearly all of elements, were 0.31 eV off, and 0.11 eV too low on average. Works between other compounds, and the distance, are unchecked. About a fifth of the library was added after this comparison: most of its magnets, ordered alloys and semimetals, every crystal of over 24 atoms, and those with Pr, Nd or a noble gas.", "properties": {"work of separation": {"bar": "missed, with an error in a change of 1.18 J/m², against a bar of 0.45 and 1.44 for predicting no change", "least_change_taken_as_resolved": "1.45 J/m²"}, "contact potential": {"bar": "missed, with an error in a change of 0.41 eV, against a bar of 0.30 and 0.82 for predicting no change", "least_change_taken_as_resolved": "0.45 eV"}}}, "known_limit": "Where our DFT code holds a lanthanide's 4f shell in the core, it uses pslibrary's PAW files with an added f projector. That projector was set by agreement with VASP, so a repeat in VASP isn't wholly independent. Where a line on other endings gives only their values, their warnings weren't printed. Such an ending may have a field, charge in its bands, next to no gap or rearranged atoms, as about half of those in a test of junctions did.", "warnings": ["The 4f electrons of Lu are held in the core, as for a trivalent atom.", "Nothing tests whether the two crystals would react, or whether this interface could be grown. Other faces, endings or oxygen contents can give very different values."], "substrate": {"formula": "Ta2C", "space_group": "P-3m1", "lattice_lengths_A": [3.103, 3.103, 4.935], "face": "(0001)", "cells_in_the_ending": 1, "outer_planes_before_relaxing": "Ta, C at 1.3 Å, Ta at 2.5 Å", "bare_work_function_eV": 5.05}, "film": {"formula": "LuMg", "space_group": "Pm-3m", "lattice_lengths_A": [3.71, 3.71, 3.71], "face": "(100)", "cells_in_the_ending": 1, "outer_planes_before_relaxing": "Lu, Mg at 1.9 Å", "bare_work_function_eV": 3.23}, "fit": "3 cells of LuMg(100) on 5 of Ta₂C(0001), with [011] along [1-100], in 41.7 Å² and 69 atoms; the film is strained by +2.4% and −1.4% in the plane and −0.3% along its normal", "values": {"work_of_separation_J_per_m2": 3.2, "shortest_distance_across_A": 2.91, "contact_potential_eV": -1.82}, "standard_errors": {}, "definitions": {"work_of_separation_J_per_m2": "The energy to part the interface into two relaxed slabs, with the film still strained.", "shortest_distance_across_A": "The shortest distance between an atom of the substrate and one of the film.", "contact_potential_eV": "The film's work function less the substrate's, on the bare faces that join."}, "search": ["the learned potential PET-MAD, with D3's dispersion, relaxed 32 placings of 2 pairs of endings, and has a work of separation of 3.67 J/m² for this one", "Ta₂C ends, before relaxing and in one cell of its face, in Ta, C at 1.3 Å, Ta at 2.5 Å", "LuMg ends, before relaxing and in one cell of its face, in Lu, Mg at 1.9 Å"], "other_endings": ["in the same DFT with LuMg ending in Mg, Lu at 1.9 Å, which ranks 0.56 J/m² behind: contact potential −1.47 eV and work of separation 2.64 J/m²"], "bonding": "shortest distance across 2.91 Å (Lu–Ta, the film's atom first); contacts within 1.17 times their covalent radii and 0.7 Å of both atoms' shortest: Lu–Ta 21.6 per nm² at 2.91–3.39 Å", "structure": {"cell_A": [[0.0, 5.374, 0.0], [-7.757, -2.687, 0.0], [0.0, 0.0, 40.96]], "symbols": "Ta C Ta Ta C Ta Ta C Ta Ta C Ta Ta C Ta Ta C Ta Ta C Ta Ta C Ta Ta C Ta Ta C Ta Ta C Ta Ta C Ta Ta C Ta Ta C Ta Ta C Ta Mg Lu Mg Lu Mg Lu Mg Lu Mg Lu Mg Lu Mg Lu Mg Lu Mg Lu Mg Lu Mg Lu Mg Lu", "substrate_atoms": 45, "positions_from_the_learned_potential_A": [[-4.65, 0.9, 6.56], [-6.2, 0.0, 7.82], [-6.2, 1.8, 9.07], [-4.65, 0.9, 11.48], [-6.21, -0.0, 12.74], [-6.21, 1.79, 13.99], [-4.66, 0.88, 16.42], [-6.2, -0.02, 17.68], [-6.21, 1.74, 18.96], [-1.55, 0.9, 6.56], [-3.1, 0.0, 7.82], [-3.1, 1.8, 9.07], [-1.55, 0.9, 11.48], [-3.1, -0.0, 12.74], [-3.1, 1.79, 13.99], [-1.55, 0.9, 16.39], [-3.12, 0.0, 17.65], [-3.08, 1.81, 18.87], [-3.1, 3.59, 6.56], [-4.65, 2.69, 7.82], [-4.65, -0.89, 9.07], [-3.1, 3.58, 11.48], [-4.65, 2.69, 12.74], [-4.65, -0.9, 13.99], [-3.11, 3.58, 16.4], [-4.66, 2.67, 17.68], [-4.64, -0.94, 18.96], [-6.2, -1.79, 6.56], [-7.75, -2.68, 7.82], [-7.75, -0.89, 9.07], [-6.21, -1.79, 11.48], [0.0, 0.0, 12.74], [0.0, 1.79, 13.99], [-6.19, -1.8, 16.42], [-7.74, 2.69, 17.65], [-0.02, 1.81, 18.87], [-7.76, 0.9, 6.56], [-1.55, 2.69, 7.82], [-1.55, 4.48, 9.07], [-7.76, 0.9, 11.48], [-1.55, 2.69, 12.74], [-1.55, 4.48, 13.99], [-7.75, 0.9, 16.4], [-1.55, 2.71, 17.62], [-1.55, 4.53, 18.84], [-1.56, 0.76, 34.4], [-1.56, 3.45, 32.51], [-1.56, 0.76, 30.67], [-1.56, 3.45, 28.86], [-1.56, 0.76, 27.01], [-1.56, 3.43, 25.2], [-1.55, 0.69, 23.42], [-1.56, 3.29, 21.47], [-6.73, 0.76, 34.4], [-6.73, -1.92, 32.51], [-6.73, 0.76, 30.67], [-6.73, -1.92, 28.86], [-6.73, 0.76, 27.01], [-6.73, -1.91, 25.21], [-6.74, 0.79, 23.43], [-6.66, -1.88, 21.49], [-4.14, 3.45, 34.4], [-4.14, 0.76, 32.51], [-4.14, 3.45, 30.67], [-4.14, 0.76, 28.86], [-4.14, 3.45, 27.01], [-4.14, 0.78, 25.2], [-4.13, 3.48, 23.43], [-4.2, 0.8, 21.49]], "relaxed_positions_A": [[-4.65, 0.9, 6.56], [-6.2, 0.0, 7.82], [-6.2, 1.8, 9.07], [-4.65, 0.9, 11.48], [-6.21, 0.0, 12.74], [-6.21, 1.79, 13.99], [-4.66, 0.89, 16.46], [-6.19, -0.03, 17.71], [-6.23, 1.74, 18.98], [-1.55, 0.9, 6.56], [-3.1, 0.0, 7.82], [-3.1, 1.8, 9.07], [-1.55, 0.9, 11.48], [-3.1, 0.0, 12.74], [-3.1, 1.79, 13.99], [-1.55, 0.89, 16.41], [-3.13, 0.01, 17.66], [-3.07, 1.81, 18.92], [-3.1, 3.59, 6.56], [-4.65, 2.69, 7.82], [-4.65, -0.89, 9.07], [-3.1, 3.58, 11.48], [-4.65, 2.69, 12.74], [-4.65, -0.9, 13.99], [-3.12, 3.58, 16.43], [-4.66, 2.66, 17.71], [-4.63, -0.95, 18.98], [-6.2, -1.79, 6.56], [-7.75, -2.68, 7.82], [-7.75, -0.89, 9.07], [-6.21, -1.79, 11.48], [0.0, 0.0, 12.74], [0.0, 1.79, 13.99], [-6.2, -1.8, 16.46], [-7.73, 2.69, 17.66], [-0.03, 1.81, 18.91], [-7.76, 0.9, 6.56], [-1.55, 2.69, 7.82], [-1.55, 4.48, 9.07], [-7.76, 0.9, 11.48], [-1.55, 2.69, 12.74], [-1.55, 4.48, 13.99], [-7.74, 0.89, 16.42], [-1.55, 2.71, 17.63], [-1.55, 4.53, 18.83], [-1.56, 0.8, 34.43], [-1.56, 3.49, 32.54], [-1.56, 0.8, 30.7], [-1.56, 3.49, 28.89], [-1.56, 0.8, 27.04], [-1.56, 3.46, 25.2], [-1.57, 0.74, 23.41], [-1.55, 3.38, 21.51], [-6.73, 0.8, 34.43], [-6.73, -1.88, 32.54], [-6.73, 0.8, 30.7], [-6.73, -1.88, 28.89], [-6.73, 0.8, 27.04], [-6.72, -1.87, 25.19], [-6.78, 0.83, 23.43], [-6.61, -1.86, 21.53], [-4.15, 3.49, 34.43], [-4.15, 0.8, 32.54], [-4.15, 3.49, 30.7], [-4.15, 0.8, 28.89], [-4.15, 3.49, 27.04], [-4.16, 0.81, 25.19], [-4.1, 3.52, 23.42], [-4.28, 0.83, 21.53]], "largest_force_eV_per_A": 0.044}, "run_times": ["structure search with the learned potential PET-MAD and D3 (69 atoms): 90 s on 16 vCPUs (AMD EPYC).", "r²SCAN+rVV10 relaxation of a slab in our DFT code, 4 runs (24 to 69 atoms): 29 to 432 s each on 16 vCPUs (AMD EPYC, Intel Xeon).", "r²SCAN+rVV10 single point of a slab in our DFT code, 4 runs (24 to 69 atoms): 23 to 287 s each on 16 vCPUs (AMD EPYC, Intel Xeon).", "r²SCAN+rVV10 relaxation of a slab in our DFT code (45 atoms): 101 s on 16 vCPUs (Intel Xeon).", "r²SCAN+rVV10 single point of a slab in our DFT code (45 atoms): 28 s on 16 vCPUs (AMD EPYC)."]}